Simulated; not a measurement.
{"material": "amorphous Ge₅Te₆₄Se₃₁", "nominal_atomic_percent": {"Ge": 5.0, "Se": 31.0, "Te": 64.0}, "how_its_cells_were_made": "A learned potential (a NEP) cooled 6 melts of about 100 atoms (starting temperature 1200 K) at 0.7 K/ps, under 0.3 GPa, and another, PET-MAD, annealed them. VASP, in r²SCAN+rVV10 without spin, then relaxed each glass's atoms and volume at 0 K. The melts were cooled under a load, which was chosen to bring six trial glasses near their measured densities. So fast a quench leaves more disorder than a real glass has, and the composition may really crystallise or unmix.", "cell": "Number 5 of 6. One cell's values scatter about the glass's.", "atoms_in_the_cell": {"Ge": 5, "Se": 31, "Te": 64}, "structure": {"method": "A learned potential's quench, last relaxed in r²SCAN+rVV10 by our DFT code.", "cubic_cell_side_angstrom": 15.04, "positions_angstrom": {"Ge": [[11.88, 7.66, 0.02], [13.62, 6.25, 2.82], [14.85, 3.77, 4.84], [11.33, 2.74, 9.83], [7.22, 12.51, 14.13]], "Se": [[5.88, 8.59, 2.67], [13.37, 6.16, 13.97], [14.7, 2.03, 6.45], [12.85, 9.81, 14.83], [14.84, 9.59, 4.55], [13.28, 1.45, 10.35], [2.34, 6.14, 13.5], [8.52, 13.68, 0.67], [14.88, 13.18, 14.47], [0.59, 2.14, 14.46], [5.87, 5.21, 9.37], [6.99, 10.17, 14.47], [8.64, 12.91, 12.3], [11.99, 11.57, 7.51], [1.9, 4.81, 4.74], [14.21, 4.49, 1.28], [14.36, 2.62, 2.81], [6.05, 7.35, 12.27], [11.95, 3.01, 13.47], [10.43, 3.7, 11.85], [0.43, 3.96, 8.43], [9.72, 7.43, 14.06], [5.01, 13.37, 13.81], [2.22, 13.2, 4.52], [7.15, 1.5, 13.31], [13.16, 5.44, 5.0], [6.18, 1.34, 1.51], [9.66, 1.41, 8.77], [10.67, 0.71, 2.65], [11.88, 4.51, 8.31], [11.44, 7.04, 2.28]], "Te": [[14.88, 12.72, 10.94], [9.06, 3.94, 0.53], [4.11, 7.78, 4.62], [4.76, 0.49, 3.46], [8.3, 10.55, 9.52], [3.13, 3.97, 1.92], [2.53, 13.53, 10.32], [0.44, 7.81, 13.41], [13.66, 9.89, 10.43], [5.85, 5.06, 13.49], [5.36, 3.29, 5.03], [5.54, 6.04, 6.14], [11.13, 0.53, 13.71], [10.7, 12.57, 9.44], [4.03, 6.79, 0.33], [7.74, 12.41, 2.88], [0.36, 8.14, 2.5], [2.24, 10.46, 13.28], [3.35, 12.66, 1.57], [11.96, 11.51, 11.85], [1.4, 7.0, 6.36], [10.73, 3.24, 2.6], [8.54, 10.57, 5.2], [9.83, 13.14, 6.14], [6.98, 4.84, 2.08], [7.7, 2.68, 6.58], [3.6, 9.98, 0.6], [5.46, 0.13, 12.05], [0.15, 3.41, 12.25], [12.35, 10.16, 4.57], [6.57, 3.4, 11.16], [13.91, 14.96, 5.0], [3.25, 8.09, 10.06], [7.96, 14.64, 4.53], [7.56, 6.9, 10.23], [1.51, 14.93, 13.74], [10.88, 11.25, 0.59], [4.46, 2.46, 15.01], [3.43, 10.88, 4.99], [11.58, 7.66, 10.48], [0.64, 13.36, 6.59], [9.25, 9.82, 13.19], [6.93, 13.03, 10.12], [4.14, 10.46, 11.26], [0.6, 12.81, 1.95], [7.96, 7.26, 3.01], [3.15, 11.55, 7.73], [2.16, 1.5, 2.88], [13.04, 14.37, 8.83], [5.56, 0.8, 8.38], [8.7, 6.82, 7.1], [9.48, 4.56, 5.56], [13.66, 5.71, 9.66], [12.52, 0.08, 0.93], [10.91, 8.29, 7.83], [6.78, 10.03, 7.24], [1.72, 1.01, 9.35], [2.5, 5.42, 8.36], [5.68, 13.16, 7.36], [12.21, 12.36, 2.87], [11.32, 0.66, 6.78], [3.57, 2.04, 6.99], [1.25, 9.22, 8.46], [2.68, 2.87, 11.25]]}}, "density": {"method": "The volume that VASP's r²SCAN+rVV10 gave after the learned potential's quench.", "known_error": "It was about 4% under the measured density in 32 chalcogenide glasses and films.", "g_per_cm3": 5.36}, "thermal_conductivity": {"method": "Calculated by the harmonic theory of Allen and Feldman, in r²SCAN+rVV10 without spin, by our plane-wave PAW DFT code. That relaxed the cell's atoms again at its volume, to 0.003 eV/Å, and found its force constants by perturbation theory, at 300 eV and Γ. They were interpolated to 4×4×4 wavevectors. The long-ranged forces of the Born charges are left out in this cell, where the filled and empty levels at that k-point, which may be a defect's, lie within 0.5 eV, and the levels there are smeared by 0.05 eV. A mode's diffusivity sums its couplings to the others by the heat flux, and we gave that sum's delta function a Gaussian's standard deviation of 0.28 meV, which is four spacings of the lower half of the modes. The modes have Bose–Einstein statistics, and the structure is frozen at every temperature. Anharmonicity, the long free paths of sound waves, any electrons' heat and a film's interfaces are left out.", "known_error": "It usually reads low, and it failed its check on changes. For about 35 chalcogenide glasses and films at room temperature, it gave a median of about 0.75 of the measured value, and 0.6 to 1.15 for eight in ten. Most bulk selenides read about 0.7, as did Ge₂Sb₂Te₅, the best-measured film, while one laboratory's films and two Te-rich glasses mostly read high. It followed the changes among bulk Ge–Ga–Se glasses, but among like tellurides it did worse than assuming none. Other temperatures are unchecked, and many such glasses soften or crystallise below 600 K.", "at_300_k_w_per_m_k": 0.136, "along_x_y_and_z_at_300_k_w_per_m_k": [0.123, 0.148, 0.137], "by_temperature_w_per_m_k": {"100 K": 0.129, "150 K": 0.133, "200 K": 0.135, "250 K": 0.135, "300 K": 0.136, "400 K": 0.136, "500 K": 0.136, "600 K": 0.137}}, "run_times": ["r²SCAN+rVV10 relaxation, perturbation theory and Allen–Feldman sums in our DFT code (100 atoms): 2,924 s on 16 vCPUs (AMD EPYC)."]}